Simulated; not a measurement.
{"formula": "ZnGa2Te3S", "space_group": "P1", "property": "refractive index and optical absorption", "method": {"name": "r²SCAN+rVV10 by independent particles, moved to HSE06's gap, without excitons, local fields, phonons or spin–orbit coupling", "program": "dft", "known_error": "In our tests on 54 crystals with direct gaps over 1.2 eV, it missed the refractive index measured below the gap by 3% on average, while Abbe numbers were about a quarter too high, and absorption near the edge was often only half the measured."}, "notes": ["If p, d or f levels of Te form a band edge, spin–orbit coupling mixes them, which can shrink the spread between polarisations.", "The onsets share the error of HSE06's gap. In our tests on 150 semiconductors to which it gave 1 to 4 eV, HSE06 missed the measured gap by 0.3 eV on average, and was up to about 1 eV too narrow in ionic ones.", "The remaining notes are on the crystal's structure and ground state.", "The gap in r²SCAN+rVV10 is typically 20 to 30% too narrow, by our tests.", "With spin–orbit coupling a gap in r²SCAN+rVV10 is usually too narrow, so it needn't be nearer the real one than the gap without."], "caution": "Some of these results are doubtful; see the notes after them.", "values": {"refractive_index_at_long_wavelengths": 2.85, "electronic_permittivity": 8.15, "refractive_index_at_589_nm": 3.29, "refractive_index_at_589_nm_by_polarisation": {"at 53° from b": 3.11, "at 43° from b": 3.33, "at 44° from c": 3.43}, "birefringence_at_long_wavelengths": 0.105, "birefringence_at_589_nm": 0.321, "abbe_number": null, "onset_of_direct_absorption_at_1_per_μm_eV": 2.17, "onset_above_band_gap_eV": 0.28, "onset_of_direct_absorption_at_10_per_μm_eV": 2.71, "direct_absorption_at_589_nm_per_μm": 0.17, "efficiency_of_an_ideal_solar_cell_0.5_μm_thick_by_direct_absorption_percent": 16.2}, "structure": {"cell": {"a": 5.817, "b": 5.843, "c": 6.986, "alpha": 114.53, "beta": 113.03, "gamma": 91.38}, "sites": [["Zn", "1a", 0, 0, 0], ["Ga", "1a", 0.5345, 0.5364, 0.0028], ["Ga", "1a", 0.7601, 0.3014, 0.5267], ["Te", "1a", 0.147, 0.1331, 0.7376], ["Te", "1a", 0.3871, 0.8898, 0.2806], ["Te", "1a", 0.9236, 0.4291, 0.2779], ["S", "1a", 0.6452, 0.6459, 0.7617]], "relaxed_in": "r²SCAN+rVV10", "starting_structure": "a calculated one from the Open Quantum Materials Database"}, "ground_state": {"method": "r²SCAN+rVV10", "program": "dft", "energy_above_hull_meV_per_atom": 29, "magnetic_order": "none"}, "notes_on_the_results": {"notes": ["Every transition is moved up by 0.44 eV, which makes the least direct gap 2.09 eV, as in HSE06. The band gap in HSE06 is 1.89 eV, and without phonons nothing is absorbed between the two.", "The transition across r²SCAN+rVV10's least direct gap, at Γ, is allowed: its Kane energy 2|p|²/m is 1.66 eV, as a mean over polarisations. Another strong transition lies only 0.06 eV higher, and isn't counted.", "Some polarisation reaches 1 per μm at 2.15 eV, and at 2.46 eV all of them do, a spread of 0.32 eV. The first polarisation lies at 44° from c and the last at 55° from b, 86° apart.", "Up to 9 eV, the mean ε₂, smoothed, has a peak of 13 at 5.2 eV.", "Light of 589 nm lies above the direct gap, so the index there is the real part of a complex one, which we haven't tested and which can change fast with the wavelength. The mean index rises by 0.4452 from 656 to 486 nm, for an Abbe number of 5.2, which doesn't count, since the crystal absorbs at or near those wavelengths.", "Sunlight (AM1.5G) offers 17.2 mA/cm² above the band gap of 1.89 eV, of which a film 500 nm thick on a mirror, with no reflection at its front, absorbs 11.2 by direct transitions. With only the radiative loss of a perfect absorber with that gap, a film's efficiency would be 16.2%.", "Spin–orbit coupling, which is left out, narrows the least direct gap by 0.22 eV, and may move the onsets by as much. The absorption at 589 nm could then be much stronger."]}, "run_times": {"this_property": ["HSE06 single point with band energies (7 atoms, 100 k-points, bands at 5 k-points): 39 s on 16 vCPUs (AMD EPYC).", "r²SCAN+rVV10 single point with independent-particle optics, 2 runs (7 atoms, 100 k-points): 51 s (1 k-point for the optics, 14 empty bands) and 11 min (36 empty bands) on 4 vCPUs (AMD EPYC).", "Together these used 59 vCPU-minutes."]}}